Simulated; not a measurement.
{"material": "SrSi on H-terminated diamond(110)", "family": "contacts to diamond", "design": {"semiconductor": "diamond", "face": "(110)", "contact": "SrSi", "termination": "H"}, "name": "SrSi on H-terminated diamond(110)", "semiconductor": "diamond", "semiconductor_face": "(110)", "contact": "SrSi", "contact_structure": "relaxed from COD 1538529", "contact_space_group": "Cmcm", "spin": "none, so any magnetic order is left out", "terminating_element": "H", "segregated_element": null, "method": "Periodic cells of alternating semiconductor and contact, each with two interfaces and its own orientation of the contact, which takes the strain. The learned potential PET-MAD chose each cell's endings and arrangement. Our DFT code then relaxed all but the semiconductor's middle in r²SCAN (PAW, 480 eV). A barrier joins r²SCAN's Fermi level to the bulk's HSE06 band edges through the electrostatic potential in that middle, with spin–orbit coupling in the valence edge. It and the interface energy are means of the cell's two interfaces. The interface energy is against the bulk semiconductor and the strained contact, whose strain energy is the learned potential's, at the chemical potentials given, which are in the middle of any range that is left free, and against the pure element for any added atoms. That with no reservoir has each cell at the potentials that favour it least, of those that the two crystals allow. A relaxation has settled once its forces are under 0.12 eV/Å and the next step promises under 0.03 eV, or once they are under 0.35 eV/Å and two steps have gained under 0.03 eV.", "check_against_measurements": {"summary": "This method failed its comparison with measurements on such contacts. Against published hole barriers of 38 contacts on bare or terminated diamond, it was 0.62 eV off (root mean square), and 0.31 eV too high on average. The difference between two contacts or terminations was 0.66 eV off, which ties with the 0.67 eV of predicting none. Compounds and interface energies are unchecked. That comparison came before terminated faces were made to keep their order, and a rerun of most of those cases was no better. The calculated gap is 5.30 eV, against a measured 5.47 (as quoted by Baumann and Nemanich, Journal of Applied Physics 83, 2072, 1998). So these values are this method's, and aren't known to be a real contact's.", "properties": {}}, "notes": ["with one cell, the barrier is that of the arrangement found, and another search could give a different one", "the interface energy includes the added atoms' binding, against their own gas or crystal, so it can be negative", "every interface is clean and at 0 K; the search lets the outer 3 to 4 Å of each crystal mix, which for a reactive metal can take up most or all of the contact, as that may be only 11 Å thick", "the search is short and can miss the lowest arrangement, and the barriers have no image lowering or band bending", "the k-mesh is shifted to leave out the zone's centre, so states at a band's very edge aren't sampled; a negative barrier means that the Fermi level lies in the band, and its size is rough", "VASP supplied the band edges' small steps from the k-mesh to the true extrema, and the spin–orbit shift", "each face has one terminating atom for each of its outer atoms, and the search favoured arrangements that keep that layer on it under the contact"], "electron_barrier_eV": 3.33, "hole_barrier_eV": 1.97, "hse06_band_gap_eV": 5.3, "interface_energy_J_per_m2": -0.18, "interface_energy_with_no_reservoir_J_per_m2": 0.06, "values_are": "means over the cells", "cells_without_a_result": 0, "barrier_standard_error_eV": 0.14, "barrier_standard_error_is": "from the 0.14 eV by which such a contact's cells usually scatter", "chemical_potentials_against_the_elements_eV": {"C": 0.0, "Sr": -0.55, "Si": -0.55}, "cells": [{"contact_face": "(021)", "contact_strains_percent": [4.4, 2.3], "area_angstrom2": 35.9, "formula": "C112H16Si6Sr8", "electron_barrier_eV": 3.33, "hole_barrier_eV": 1.97, "interface_energy_J_per_m2": -0.18, "rough_electron_barriers_at_the_semiconductors_upper_and_lower_faces_from_the_field_in_its_middle_eV": [3.2, 3.45], "k_mesh": [6, 4, 1], "largest_force_eV_per_angstrom": 0.17, "relaxation_settled": true, "thickest_mixed_layer_angstrom": 0.0, "contact_atoms": 14, "contact_atoms_over_3.6_angstrom_from_the_semiconductors": 14, "structure_from_the_learned_potential": {"lattice_angstrom": [[-5.035, 0.0, 0.0], [-2.518, -7.121, 0.0], [-2.549, -0.994, 32.103]], "species": ["Si", "Si", "Sr", "Sr", "H", "H", "H", "H", "H", "H", "H", "H", "C", "C", "C", "C", "C", "C", "C", "C", "C", "C", "C", "C", "C", "C", "C", "C", "C", "C", "C", "C", "C", "C", "C", "C", "C", "C", "C", "C", "C", "C", "C", "C", "C", "C", "C", "C", "C", "C", "C", "C", "C", "C", "C", "C", "C", "C", "C", "C", "C", "C", "C", "C", "C", "C", "C", "C", "C", "C", "C", "C", "C", "C", "C", "C", "C", "C", "C", "C", "C", "C", "C", "C", "C", "C", "C", "C", "C", "C", "C", "C", "C", "C", "C", "C", "C", "C", "C", "C", "C", "C", "C", "C", "C", "C", "C", "C", "C", "C", "C", "C", "C", "C", "C", "C", "C", "C", "C", "C", "C", "C", "C", "C", "H", "H", "H", "H", "H", "H", "H", "H", "Sr", "Sr", "Si", "Si", "Sr", "Sr", "Si", "Si", "Sr", "Sr"], "cartesian_positions_angstrom": [[-2.497, -2.34, -14.385], [-5.012, -7.09, -13.622], [-2.511, -5.147, -12.578], [-5.015, -1.756, -12.388], [-5.038, -3.879, -10.337], [-3.822, -5.942, -10.328], [-6.276, -5.952, -10.325], [-1.309, -2.386, -10.307], [-2.522, -0.312, -10.328], [-2.524, -3.834, -10.326], [-3.733, -2.393, -10.311], [-5.04, -0.265, -10.309], [-3.789, -5.322, -9.415], [-1.271, -1.756, -9.4], [-2.528, -4.47, -9.415], [-6.304, -5.326, -9.415], [-2.526, -0.899, -9.404], [-5.042, -0.911, -9.408], [-3.78, -1.761, -9.405], [-5.046, -4.47, -9.403], [-1.265, -2.675, -8.173], [-3.787, -6.231, -8.177], [-6.308, -6.234, -8.177], [-3.782, -2.674, -8.173], [-2.524, -3.557, -8.178], [-5.04, -3.554, -8.178], [-5.046, -7.114, -8.171], [-5.048, 0.004, -8.174], [-3.782, -5.339, -6.917], [-6.298, -5.341, -6.916], [-5.041, -4.449, -6.918], [-1.268, -1.774, -6.918], [-3.788, -1.78, -6.914], [-2.53, -0.888, -6.913], [-5.043, -0.888, -6.914], [-2.522, -4.452, -6.918], [-6.295, -6.231, -5.66], [-1.266, -2.668, -5.664], [-3.778, -6.228, -5.659], [-5.036, -7.119, -5.658], [-3.785, -2.67, -5.658], [-5.044, -3.558, -5.663], [-0.002, 0.004, -5.66], [-2.525, -3.559, -5.661], [-6.294, -5.34, -4.404], [-1.265, -1.78, -4.405], [-2.519, -0.888, -4.404], [-3.778, -1.776, -4.402], [-3.779, -5.337, -4.403], [-5.038, -4.449, -4.408], [-5.041, -0.891, -4.407], [-2.517, -4.452, -4.405], [-5.036, -3.561, -3.147], [-6.294, -6.231, -3.147], [-2.518, -3.561, -3.147], [-3.777, -6.231, -3.147], [-2.518, 0.0, -3.147], [-3.777, -2.67, -3.147], [0.0, 0.0, -3.147], [-1.259, -2.67, -3.147], [-3.777, -1.78, -1.888], [-5.036, -4.451, -1.888], [-1.259, -1.78, -1.888], [-2.518, -4.451, -1.888], [-3.777, -5.341, -1.888], [-2.518, -0.89, -1.888], [-6.294, -5.341, -1.888], [-5.036, -0.89, -1.888], [-2.518, 0.0, -0.629], [-3.777, -2.67, -0.629], [0.0, 0.0, -0.629], [-1.259, -2.67, -0.629], [-2.518, -3.561, -0.629], [-3.777, -6.231, -0.629], [-5.036, -3.561, -0.629], [-6.294, -6.231, -0.629], [-3.777, -5.341, 0.629], [-2.518, -0.89, 0.629], [-6.294, -5.341, 0.629], [-5.036, -0.89, 0.629], [-1.259, -1.78, 0.629], [-2.518, -4.451, 0.629], [-3.777, -1.78, 0.629], [-5.036, -4.451, 0.629], [-2.518, -3.561, 1.888], [-3.777, -6.231, 1.888], [-5.036, -3.561, 1.888], [-6.294, -6.231, 1.888], [0.0, 0.0, 1.888], [-1.259, -2.67, 1.888], [-2.518, 0.0, 1.888], [-3.777, -2.67, 1.888], [-1.259, -1.78, 3.147], [-2.518, -4.451, 3.147], [-3.777, -1.78, 3.147], [-5.036, -4.451, 3.147], [-6.294, -5.341, 3.147], [-5.036, -0.89, 3.147], [-3.777, -5.341, 3.147], [-2.518, -0.89, 3.147], [-3.779, -6.232, 4.405], [-2.518, -7.12, 4.405], [-6.296, -6.231, 4.404], [-5.035, -3.561, 4.407], [-5.038, -7.122, 4.408], [-3.777, -2.673, 4.407], [-2.516, -3.56, 4.405], [-1.257, -2.671, 4.405], [-5.032, -0.892, 5.664], [-6.295, -5.338, 5.664], [-5.035, -4.458, 5.664], [-3.774, -5.336, 5.664], [-2.517, -0.896, 5.665], [-1.255, -1.778, 5.667], [-2.517, -4.455, 5.665], [-3.776, -1.781, 5.665], [-6.285, -6.253, 6.894], [-2.517, -7.093, 6.892], [-5.037, -3.54, 6.896], [-2.52, -3.544, 6.894], [-5.03, -7.11, 6.899], [-1.266, -2.695, 6.896], [-3.779, -6.252, 6.891], [-3.774, -2.693, 6.898], [-5.034, -0.623, 7.786], [-5.034, -4.18, 7.803], [-6.257, -5.618, 7.798], [-3.812, -5.621, 7.796], [-1.296, -2.084, 7.815], [-2.511, -0.571, 7.827], [-2.517, -4.138, 7.825], [-3.746, -2.083, 7.817], [-2.522, -6.359, 9.931], [-5.038, -3.03, 10.153], [-2.525, -1.072, 11.174], [-5.04, -5.828, 11.942], [-2.522, -3.898, 13.117], [-5.043, -0.578, 13.308], [-5.042, -5.753, 14.414], [-5.043, -3.408, 15.244], [-2.524, -1.453, 16.34], [-2.529, -5.258, 16.546]]}, "structure_relaxed_in_r2scan": {"lattice_angstrom": [[-5.035, 0.0, 0.0], [-2.518, -7.121, 0.0], [-2.536, -1.153, 33.562]], "species": ["Si", "Si", "Sr", "Sr", "H", "H", "H", "H", "H", "H", "H", "H", "C", "C", "C", "C", "C", "C", "C", "C", "C", "C", "C", "C", "C", "C", "C", "C", "C", "C", "C", "C", "C", "C", "C", "C", "C", "C", "C", "C", "C", "C", "C", "C", "C", "C", "C", "C", "C", "C", "C", "C", "C", "C", "C", "C", "C", "C", "C", "C", "C", "C", "C", "C", "C", "C", "C", "C", "C", "C", "C", "C", "C", "C", "C", "C", "C", "C", "C", "C", "C", "C", "C", "C", "C", "C", "C", "C", "C", "C", "C", "C", "C", "C", "C", "C", "C", "C", "C", "C", "C", "C", "C", "C", "C", "C", "C", "C", "C", "C", "C", "C", "C", "C", "C", "C", "C", "C", "C", "C", "C", "C", "C", "C", "H", "H", "H", "H", "H", "H", "H", "H", "Sr", "Sr", "Si", "Si", "Sr", "Sr", "Si", "Si", "Sr", "Sr"], "cartesian_positions_angstrom": [[-2.505, -2.184, -15.369], [-5.022, -6.928, -14.488], [-2.498, -4.934, -13.483], [-5.024, -1.593, -13.264], [-5.04, -3.881, -10.337], [-3.796, -5.911, -10.34], [-6.283, -5.91, -10.339], [-1.26, -2.364, -10.331], [-2.514, -0.316, -10.336], [-2.523, -3.878, -10.337], [-3.771, -2.363, -10.329], [-5.034, -0.307, -10.33], [-3.783, -5.319, -9.419], [-1.257, -1.764, -9.413], [-2.522, -4.47, -9.414], [-6.295, -5.318, -9.418], [-2.515, -0.909, -9.417], [-5.034, -0.912, -9.413], [-3.774, -1.764, -9.41], [-5.039, -4.464, -9.411], [-1.26, -2.674, -8.181], [-3.776, -6.231, -8.189], [-6.294, -6.23, -8.188], [-3.777, -2.674, -8.179], [-2.518, -3.557, -8.184], [-5.036, -3.555, -8.183], [-5.035, -7.114, -8.189], [-5.035, 0.006, -8.185], [-3.778, -5.342, -6.924], [-6.295, -5.341, -6.923], [-5.036, -4.449, -6.922], [-1.26, -1.779, -6.921], [-3.773, -1.778, -6.921], [-2.516, -0.885, -6.927], [-5.034, -0.891, -6.926], [-2.519, -4.451, -6.923], [-6.293, -6.233, -5.667], [-1.26, -2.671, -5.664], [-3.777, -6.233, -5.668], [-5.035, -7.122, -5.666], [-3.776, -2.67, -5.664], [-5.036, -3.561, -5.661], [0.001, 0.001, -5.668], [-2.518, -3.563, -5.663], [-6.293, -5.344, -4.408], [-1.256, -1.779, -4.405], [-2.516, -0.89, -4.407], [-3.776, -1.779, -4.405], [-3.777, -5.344, -4.408], [-5.035, -4.453, -4.404], [-5.034, -0.887, -4.408], [-2.518, -4.454, -4.404], [-5.036, -3.561, -3.147], [-6.294, -6.231, -3.147], [-2.518, -3.561, -3.147], [-3.777, -6.231, -3.147], [-2.518, 0.0, -3.147], [-3.777, -2.67, -3.147], [0.0, 0.0, -3.147], [-1.259, -2.67, -3.147], [-3.777, -1.78, -1.888], [-5.036, -4.451, -1.888], [-1.259, -1.78, -1.888], [-2.518, -4.451, -1.888], [-3.777, -5.341, -1.888], [-2.518, -0.89, -1.888], [-6.294, -5.341, -1.888], [-5.036, -0.89, -1.888], [-2.518, 0.0, -0.629], [-3.777, -2.67, -0.629], [0.0, 0.0, -0.629], [-1.259, -2.67, -0.629], [-2.518, -3.561, -0.629], [-3.777, -6.231, -0.629], [-5.036, -3.561, -0.629], [-6.294, -6.231, -0.629], [-3.777, -5.341, 0.629], [-2.518, -0.89, 0.629], [-6.294, -5.341, 0.629], [-5.036, -0.89, 0.629], [-1.259, -1.78, 0.629], [-2.518, -4.451, 0.629], [-3.777, -1.78, 0.629], [-5.036, -4.451, 0.629], [-2.518, -3.561, 1.888], [-3.777, -6.231, 1.888], [-5.036, -3.561, 1.888], [-6.294, -6.231, 1.888], [0.0, 0.0, 1.888], [-1.259, -2.67, 1.888], [-2.518, 0.0, 1.888], [-3.777, -2.67, 1.888], [-1.259, -1.78, 3.147], [-2.518, -4.451, 3.147], [-3.777, -1.78, 3.147], [-5.036, -4.451, 3.147], [-6.294, -5.341, 3.147], [-5.036, -0.89, 3.147], [-3.777, -5.341, 3.147], [-2.518, -0.89, 3.147], [-3.777, -6.231, 4.405], [-2.518, -7.122, 4.406], [-6.295, -6.231, 4.406], [-5.038, -3.56, 4.403], [-5.036, -7.122, 4.406], [-3.779, -2.672, 4.404], [-2.519, -3.56, 4.402], [-1.26, -2.671, 4.404], [-5.037, -0.896, 5.667], [-6.296, -5.334, 5.664], [-5.037, -4.454, 5.663], [-3.778, -5.335, 5.664], [-2.52, -0.894, 5.666], [-1.261, -1.776, 5.665], [-2.52, -4.454, 5.661], [-3.778, -1.778, 5.665], [-6.297, -6.249, 6.891], [-2.522, -7.099, 6.891], [-5.036, -3.544, 6.893], [-2.518, -3.547, 6.889], [-5.04, -7.104, 6.896], [-1.261, -2.692, 6.892], [-3.783, -6.249, 6.892], [-3.776, -2.693, 6.893], [-5.04, -0.591, 7.804], [-5.036, -4.147, 7.812], [-6.291, -5.644, 7.809], [-3.79, -5.643, 7.81], [-1.277, -2.1, 7.815], [-2.522, -0.57, 7.818], [-2.517, -4.128, 7.819], [-3.759, -2.102, 7.816], [-2.522, -6.459, 10.468], [-5.048, -3.107, 10.68], [-2.521, -1.126, 11.631], [-5.044, -5.863, 12.517], [-2.523, -3.928, 13.588], [-5.042, -0.61, 13.836], [-5.051, -5.778, 14.985], [-5.029, -3.424, 15.723], [-2.521, -1.474, 16.891], [-2.523, -5.274, 17.121]]}}], "notes_on_the_results": {"notes": ["the search could add or remove atoms at the chemical potentials given, as if from a reservoir, and the interface energy includes what that gained; had the two crystals been their only source, with pure elements left over, the same cells would give 0.06 J/m², or less if those elements reacted in turn"]}, "run_times": ["structure search with the learned potential PET-MAD, 2 runs (142 to 154 atoms): 1,013 to 1,502 s each on 16 vCPUs (AMD EPYC).", "r²SCAN relaxation in our DFT code (142 atoms): 211 s on 16 vCPUs (AMD EPYC).", "r²SCAN single point in our DFT code (142 atoms): 309 s on 16 vCPUs (Intel Xeon)."]}